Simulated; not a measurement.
{"material": "LaGa₂ on α-Ga₂O₃(0001)", "family": "contacts to zinc oxide and gallium oxide", "design": {"semiconductor": "alpha-Ga2O3", "face": "(0001)", "contact": "LaGa2"}, "name": "LaGa₂ on α-Ga₂O₃(0001)", "semiconductor": "alpha-Ga2O3", "semiconductor_face": "(0001)", "contact": "LaGa2", "contact_structure": "relaxed from COD 8101139", "contact_space_group": "P6/mmm", "spin": "none, so any magnetic order is left out", "terminating_element": null, "segregated_element": null, "method": "Periodic cells of alternating semiconductor and contact, each with two interfaces and its own orientation of the contact, which takes the strain. The learned potential PET-MAD chose each cell's endings and arrangement. Our DFT code then relaxed all but the semiconductor's middle in r²SCAN (PAW, 480 eV). A barrier joins r²SCAN's Fermi level to the bulk's HSE06 band edges through the electrostatic potential in that middle, with spin–orbit coupling in the valence edge. It and the interface energy are means of the cell's two interfaces. The interface energy is against the bulk semiconductor and the strained contact, whose strain energy is the learned potential's, at the chemical potentials given, which are in the middle of any range that is left free, and against the pure element for any added atoms. That with no reservoir has each cell at the potentials that favour it least, of those that the two crystals allow. A relaxation has settled once its forces are under 0.12 eV/Å and the next step promises under 0.03 eV, or once they are under 0.35 eV/Å and two steps have gained under 0.03 eV.", "check_against_measurements": {"summary": "This method failed its comparison with measurements on such contacts. Against published electron barriers of 28 contacts on ZnO and β-Ga₂O₃, it was 0.57 eV off (root mean square), and 0.28 eV too low on average. The difference between two contacts was 0.75 eV off, which is worse than the 0.25 eV of predicting none, as it makes barriers vary with the metal far more than measured ones do. Compounds and interface energies are unchecked. That comparison came before the search was made to favour stoichiometric faces, and a rerun of most of its cases was still worse than predicting none. The calculated gaps of ZnO and β-Ga₂O₃ are only 2.50 and 4.19 eV, against a measured 3.35 (as quoted in Allen's thesis, University of Canterbury, 2008) and 4.88 (as quoted by Mock et al., Physical Review B 96, 245205, 2017), so hole barriers are probably too low. So these values are this method's, and aren't known to be a real contact's.", "properties": {}}, "notes": ["every interface is clean and at 0 K; the search lets the outer 3 to 4 Å of each crystal mix, which for a reactive metal can take up most or all of the contact, as that may be only 11 Å thick", "the search is short and can miss the lowest arrangement, and the barriers have no image lowering or band bending", "the k-mesh is shifted to leave out the zone's centre, so states at a band's very edge aren't sampled; a negative barrier means that the Fermi level lies in the band, and its size is rough", "VASP supplied the band edges' small steps from the k-mesh to the true extrema, and the spin–orbit shift", "in choosing the cells, any more or less O than a stoichiometric face has was priced at whichever end of the semiconductor's range of chemical potentials favours it least"], "caution": "Some of these results are doubtful; see the notes after them.", "electron_barrier_eV": 0.59, "hole_barrier_eV": 4.03, "hse06_band_gap_eV": 4.62, "interface_energy_J_per_m2": -1.1, "interface_energy_with_no_reservoir_J_per_m2": 0.05, "values_are": "means over the cells", "cells_without_a_result": 0, "barrier_standard_error_eV": 0.83, "barrier_standard_error_is": "from the difference between a cell's two interfaces", "chemical_potentials_against_the_elements_eV": {"Ga": -0.62, "O": -3.04, "La": -1.23}, "cells": [{"contact_face": "(0001)", "contact_strains_percent": [0.5, 0.5], "area_angstrom2": 64.5, "formula": "Ga85La16O102", "electron_barrier_eV": 0.59, "hole_barrier_eV": 4.03, "interface_energy_J_per_m2": -1.1, "rough_electron_barriers_at_the_semiconductors_upper_and_lower_faces_from_the_field_in_its_middle_eV": [1.42, -0.24], "k_mesh": [4, 4, 1], "largest_force_eV_per_angstrom": 0.093, "relaxation_settled": true, "thickest_mixed_layer_angstrom": 2.0, "contact_atoms": 40, "contact_atoms_over_3.6_angstrom_from_the_semiconductors": 19, "structure_from_the_learned_potential": {"lattice_angstrom": [[0.0, 8.633, 0.0], [-7.476, -4.317, 0.0], [3.548, -0.713, 39.914]], "species": ["Ga", "Ga", "Ga", "Ga", "Ga", "Ga", "Ga", "Ga", "O", "O", "La", "La", "La", "La", "Ga", "O", "O", "O", "O", "O", "O", "O", "O", "Ga", "Ga", "Ga", "Ga", "Ga", "Ga", "O", "O", "O", "O", "O", "O", "O", "O", "O", "Ga", "Ga", "Ga", "Ga", "Ga", "Ga", "O", "O", "O", "O", "O", "O", "O", "O", "O", "Ga", "Ga", "Ga", "Ga", "Ga", "Ga", "O", "O", "O", "O", "O", "O", "O", "O", "O", "Ga", "Ga", "Ga", "Ga", "Ga", "Ga", "O", "O", "O", "O", "O", "O", "O", "O", "O", "Ga", "Ga", "Ga", "Ga", "Ga", "Ga", "O", "O", "O", "O", "O", "O", "O", "O", "O", "Ga", "Ga", "Ga", "Ga", "Ga", "Ga", "O", "O", "O", "O", "O", "O", "O", "O", "O", "Ga", "Ga", "Ga", "Ga", "Ga", "Ga", "O", "O", "O", "O", "O", "O", "O", "O", "O", "Ga", "Ga", "Ga", "Ga", "Ga", "Ga", "O", "O", "O", "O", "O", "O", "O", "O", "O", "Ga", "Ga", "Ga", "Ga", "Ga", "Ga", "O", "O", "O", "O", "O", "O", "O", "O", "O", "Ga", "Ga", "Ga", "Ga", "Ga", "Ga", "O", "O", "O", "O", "O", "O", "O", "O", "La", "La", "La", "La", "O", "O", "O", "Ga", "Ga", "Ga", "Ga", "Ga", "Ga", "Ga", "Ga", "La", "La", "La", "La", "Ga", "Ga", "Ga", "Ga", "Ga", "Ga", "Ga", "Ga", "La", "La", "La", "La"], "cartesian_positions_angstrom": [[-6.276, -2.3, -16.133], [-6.232, 1.947, -16.018], [-2.616, -0.216, -15.798], [-0.024, 8.454, -15.769], [-3.931, 6.336, -15.352], [-0.06, 4.187, -15.453], [-3.818, 1.86, -15.338], [-2.663, 4.168, -15.035], [-7.335, 4.23, -13.774], [-7.178, -0.365, -13.585], [-5.317, 3.45, -13.14], [-0.804, 1.97, -13.171], [-1.487, 7.021, -13.032], [-5.177, -0.076, -12.527], [-2.598, 4.304, -11.951], [-6.788, 2.042, -11.904], [-1.864, 0.214, -11.747], [-6.575, -2.061, -11.363], [-4.248, 1.776, -11.296], [-3.924, -1.494, -11.226], [-4.364, 4.359, -11.226], [-1.63, 2.937, -11.14], [-1.771, 5.744, -11.097], [-2.585, 1.377, -10.451], [-5.084, -2.739, -10.362], [-0.056, 5.863, -10.268], [-2.631, -1.502, -9.823], [-4.88, 2.91, -9.827], [-0.09, 2.814, -9.799], [-5.856, 4.419, -9.175], [-5.966, 1.467, -9.103], [-0.843, 7.148, -9.116], [-3.284, 0.133, -9.058], [-1.015, 1.384, -9.059], [-0.694, 4.446, -9.014], [-5.791, -1.533, -8.942], [-3.234, 2.775, -8.951], [-3.532, 5.73, -8.918], [-0.014, 8.626, -8.178], [-4.995, 0.025, -8.143], [-2.493, 4.328, -8.118], [-2.492, 1.447, -7.568], [-4.976, -2.848, -7.507], [-7.469, 1.415, -7.474], [-6.712, 3.003, -6.815], [-4.242, 1.321, -6.788], [-1.715, 3.016, -6.773], [-1.737, 5.639, -6.776], [-1.516, -0.002, -6.781], [-6.726, -3.014, -6.781], [-6.488, -0.007, -6.751], [-4.215, -1.28, -6.743], [-4.022, 4.314, -6.741], [-0.001, 2.868, -5.891], [-2.488, -1.425, -5.894], [-4.986, 2.878, -5.898], [-4.977, -0.003, -5.291], [-7.479, -4.31, -5.31], [-2.5, 4.312, -5.281], [-3.238, -0.12, -4.512], [-0.764, 1.57, -4.521], [-3.47, 2.866, -4.515], [-5.743, 4.19, -4.523], [-3.251, 5.889, -4.516], [-5.964, -1.449, -4.52], [-0.754, 4.196, -4.52], [-5.749, 1.571, -4.526], [-0.969, 7.189, -4.531], [-2.492, 1.439, -3.657], [-4.984, -2.878, -3.657], [0.0, 5.755, -3.657], [0.0, 2.878, -3.064], [-2.492, -1.439, -3.064], [-4.984, 2.878, -3.064], [-6.72, 0.128, -2.24], [-1.736, 2.75, -2.24], [-6.498, -2.878, -2.24], [-1.736, 0.128, -2.24], [-4.228, -1.567, -2.24], [-1.513, 5.755, -2.24], [-4.228, 4.445, -2.24], [-6.72, 2.75, -2.24], [-4.005, 1.439, -2.24], [-4.984, 0.0, -1.417], [-7.476, -4.316, -1.417], [-2.492, 4.316, -1.417], [-2.492, 1.439, -0.823], [-4.984, 5.755, -0.823], [-7.476, 1.439, -0.823], [-0.757, 1.311, 0.0], [-5.741, -1.311, 0.0], [-0.979, 4.316, 0.0], [-3.249, 5.627, 0.0], [-0.757, 7.322, 0.0], [-3.471, 0.0, 0.0], [-5.741, 1.311, 0.0], [-3.249, 3.006, 0.0], [-5.963, 4.316, 0.0], [0.0, 2.878, 0.823], [-2.492, -1.439, 0.823], [-4.984, 2.878, 0.823], [-4.984, 0.0, 1.417], [-7.476, -4.316, 1.417], [-2.492, 4.316, 1.417], [-4.228, 1.567, 2.24], [-6.72, -0.128, 2.24], [-4.005, -1.439, 2.24], [-6.72, -2.75, 2.24], [-1.736, -0.128, 2.24], [-6.498, 2.878, 2.24], [-1.736, 5.884, 2.24], [-4.228, 4.188, 2.24], [-1.513, 2.878, 2.24], [-2.492, 1.439, 3.064], [-4.984, -2.878, 3.064], [0.0, 5.755, 3.064], [0.0, 2.878, 3.657], [-2.492, -1.439, 3.657], [-4.984, 2.878, 3.657], [-5.742, -1.563, 4.491], [-3.25, 0.131, 4.498], [-5.959, 1.439, 4.504], [-0.758, 7.066, 4.5], [-5.735, 4.441, 4.479], [-0.98, 1.44, 4.49], [-3.253, 2.746, 4.498], [-0.757, 4.448, 4.495], [-3.464, 5.763, 4.496], [-4.986, -0.002, 5.317], [-7.465, -4.312, 5.293], [-2.496, 4.315, 5.301], [-2.497, 1.45, 5.892], [-4.983, -2.871, 5.888], [0.003, 5.746, 5.904], [-1.715, 3.019, 6.718], [-6.704, -3.034, 6.71], [-1.531, -0.006, 6.724], [-3.999, 4.336, 6.719], [-4.24, -1.29, 6.737], [-6.73, 2.988, 6.751], [-4.237, 1.31, 6.766], [-6.52, -0.001, 6.768], [-1.727, 5.628, 6.77], [-2.508, -1.428, 7.488], [-4.971, 2.898, 7.531], [-7.463, -1.483, 7.546], [-2.422, 4.318, 8.143], [-0.058, 8.562, 8.139], [-5.034, 0.058, 8.188], [-0.743, 1.548, 8.875], [-3.452, 2.909, 8.902], [-3.339, 5.908, 8.918], [-5.783, 4.126, 8.943], [-5.938, -1.44, 8.955], [-3.26, -0.081, 9.059], [-1.022, 7.212, 9.081], [-5.796, 1.53, 9.117], [-0.829, 4.178, 9.179], [-5.039, 5.651, 9.699], [-2.502, 1.517, 9.794], [-7.483, 1.417, 10.194], [-2.666, 7.092, 10.233], [-5.03, 2.953, 10.375], [-7.375, -1.583, 10.397], [-4.066, 4.504, 11.109], [-6.138, -2.726, 11.181], [-3.817, 1.792, 11.223], [-1.347, 1.85, 11.303], [-1.572, 6.021, 11.322], [-6.508, 2.614, 11.509], [-7.088, -0.09, 11.535], [-3.619, -1.023, 11.792], [-2.157, 3.775, 12.304], [-5.186, 0.883, 12.696], [-1.602, 7.658, 13.0], [-5.008, 5.495, 13.033], [-4.218, 3.304, 13.693], [-2.668, 5.764, 13.829], [-3.31, 0.175, 14.283], [-4.046, 3.366, 15.568], [-6.527, -0.9, 15.664], [-0.186, 1.265, 15.614], [-2.699, 5.567, 15.726], [-2.664, 1.257, 15.777], [-4.04, -0.868, 15.8], [-6.531, 3.44, 15.945], [-0.183, 5.567, 15.941], [-5.179, 5.603, 17.774], [-1.513, 7.717, 17.903], [-5.197, 1.288, 17.9], [-1.525, 3.375, 17.73], [-3.988, -0.903, 19.983], [-0.238, 1.268, 19.877], [-3.977, 3.432, 19.945], [-0.252, 5.556, 19.88], [-2.751, 5.561, 20.275], [-6.452, 3.42, 20.066], [-2.747, 1.282, 20.182], [-6.467, -0.902, 20.106], [-5.318, 5.619, 22.287], [-1.426, 7.764, 22.128], [-5.277, 1.215, 22.312], [-1.372, 3.404, 22.228]]}, "structure_relaxed_in_r2scan": {"lattice_angstrom": [[0.0, 8.633, 0.0], [-7.476, -4.317, 0.0], [3.559, -0.802, 39.967]], "species": ["Ga", "Ga", "Ga", "Ga", "Ga", "Ga", "Ga", "Ga", "O", "O", "La", "La", "La", "La", "Ga", "O", "O", "O", "O", "O", "O", "O", "O", "Ga", "Ga", "Ga", "Ga", "Ga", "Ga", "O", "O", "O", "O", "O", "O", "O", "O", "O", "Ga", "Ga", "Ga", "Ga", "Ga", "Ga", "O", "O", "O", "O", "O", "O", "O", "O", "O", "Ga", "Ga", "Ga", "Ga", "Ga", "Ga", "O", "O", "O", "O", "O", "O", "O", "O", "O", "Ga", "Ga", "Ga", "Ga", "Ga", "Ga", "O", "O", "O", "O", "O", "O", "O", "O", "O", "Ga", "Ga", "Ga", "Ga", "Ga", "Ga", "O", "O", "O", "O", "O", "O", "O", "O", "O", "Ga", "Ga", "Ga", "Ga", "Ga", "Ga", "O", "O", "O", "O", "O", "O", "O", "O", "O", "Ga", "Ga", "Ga", "Ga", "Ga", "Ga", "O", "O", "O", "O", "O", "O", "O", "O", "O", "Ga", "Ga", "Ga", "Ga", "Ga", "Ga", "O", "O", "O", "O", "O", "O", "O", "O", "O", "Ga", "Ga", "Ga", "Ga", "Ga", "Ga", "O", "O", "O", "O", "O", "O", "O", "O", "O", "Ga", "Ga", "Ga", "Ga", "Ga", "Ga", "O", "O", "O", "O", "O", "O", "O", "O", "La", "La", "La", "La", "O", "O", "O", "Ga", "Ga", "Ga", "Ga", "Ga", "Ga", "Ga", "Ga", "La", "La", "La", "La", "Ga", "Ga", "Ga", "Ga", "Ga", "Ga", "Ga", "Ga", "La", "La", "La", "La"], "cartesian_positions_angstrom": [[-6.309, -2.276, -16.056], [-6.288, 1.96, -15.953], [-2.695, -0.212, -15.721], [-0.087, 8.48, -15.724], [-3.987, 6.34, -15.266], [-0.094, 4.204, -15.398], [-3.862, 1.899, -15.409], [-2.691, 4.167, -15.366], [-7.382, 4.241, -13.704], [-7.279, -0.349, -13.492], [-5.305, 3.58, -13.174], [-0.866, 1.962, -13.143], [-1.402, 6.88, -13.097], [-5.166, -0.085, -12.63], [-2.608, 4.265, -11.944], [-6.742, 2.092, -11.852], [-1.822, -0.004, -11.511], [-6.621, -2.144, -11.324], [-4.212, 1.713, -11.275], [-4.005, -1.504, -11.238], [-4.386, 4.31, -11.14], [-1.645, 2.892, -11.058], [-1.766, 5.726, -11.072], [-2.579, 1.328, -10.424], [-5.095, -2.747, -10.354], [-0.05, 5.873, -10.266], [-2.594, -1.448, -9.964], [-4.868, 2.892, -9.846], [-0.109, 2.792, -9.79], [-5.822, 4.418, -9.066], [-5.961, 1.466, -9.072], [-0.822, 7.119, -9.053], [-3.274, 0.119, -9.007], [-1.012, 1.378, -8.976], [-0.686, 4.441, -8.988], [-5.806, -1.536, -8.916], [-3.251, 2.774, -8.899], [-3.506, 5.778, -8.921], [-0.013, 8.613, -8.156], [-4.989, 0.012, -8.149], [-2.497, 4.353, -8.15], [-2.492, 1.454, -7.561], [-4.978, -2.86, -7.542], [-7.473, 1.424, -7.505], [-6.72, 2.997, -6.763], [-4.239, 1.31, -6.75], [-1.72, 3.021, -6.737], [-1.732, 5.631, -6.748], [-1.519, 0.002, -6.735], [-6.718, -3.017, -6.735], [-6.488, 0.011, -6.727], [-4.233, -1.29, -6.712], [-4.018, 4.328, -6.715], [0.005, 2.873, -5.9], [-2.496, -1.431, -5.905], [-4.983, 2.881, -5.904], [-4.978, 0.001, -5.3], [-7.482, -4.308, -5.31], [-2.494, 4.312, -5.305], [-3.244, -0.126, -4.483], [-0.759, 1.573, -4.489], [-3.471, 2.873, -4.491], [-5.746, 4.185, -4.491], [-3.247, 5.887, -4.491], [-5.966, -1.44, -4.489], [-0.754, 4.192, -4.492], [-5.743, 1.572, -4.496], [-0.976, 7.193, -4.498], [-2.492, 1.439, -3.657], [-4.984, -2.878, -3.657], [0.0, 5.755, -3.657], [0.0, 2.878, -3.064], [-2.492, -1.439, -3.064], [-4.984, 2.878, -3.064], [-6.72, 0.128, -2.24], [-1.736, 2.75, -2.24], [-6.498, -2.878, -2.24], [-1.736, 0.128, -2.24], [-4.228, -1.567, -2.24], [-1.513, 5.755, -2.24], [-4.228, 4.445, -2.24], [-6.72, 2.75, -2.24], [-4.005, 1.439, -2.24], [-4.984, 0.0, -1.417], [-7.476, -4.316, -1.417], [-2.492, 4.316, -1.417], [-2.492, 1.439, -0.823], [-4.984, 5.755, -0.823], [-7.476, 1.439, -0.823], [-0.757, 1.311, 0.0], [-5.741, -1.311, 0.0], [-0.979, 4.316, 0.0], [-3.249, 5.627, 0.0], [-0.757, 7.322, 0.0], [-3.471, 0.0, 0.0], [-5.741, 1.311, 0.0], [-3.249, 3.006, 0.0], [-5.963, 4.316, 0.0], [0.0, 2.878, 0.823], [-2.492, -1.439, 0.823], [-4.984, 2.878, 0.823], [-4.984, 0.0, 1.417], [-7.476, -4.316, 1.417], [-2.492, 4.316, 1.417], [-4.228, 1.567, 2.24], [-6.72, -0.128, 2.24], [-4.005, -1.439, 2.24], [-6.72, -2.75, 2.24], [-1.736, -0.128, 2.24], [-6.498, 2.878, 2.24], [-1.736, 5.884, 2.24], [-4.228, 4.188, 2.24], [-1.513, 2.878, 2.24], [-2.492, 1.439, 3.064], [-4.984, -2.878, 3.064], [0.0, 5.755, 3.064], [0.0, 2.878, 3.657], [-2.492, -1.439, 3.657], [-4.984, 2.878, 3.657], [-5.738, -1.563, 4.471], [-3.253, 0.132, 4.473], [-5.96, 1.436, 4.485], [-0.755, 7.066, 4.479], [-5.741, 4.443, 4.458], [-0.982, 1.439, 4.468], [-3.249, 2.747, 4.474], [-0.759, 4.452, 4.473], [-3.465, 5.758, 4.474], [-4.984, -0.003, 5.321], [-7.467, -4.31, 5.3], [-2.497, 4.314, 5.306], [-2.495, 1.45, 5.898], [-4.985, -2.872, 5.898], [0.005, 5.745, 5.91], [-1.713, 3.018, 6.69], [-6.712, -3.016, 6.687], [-1.523, -0.008, 6.694], [-4.003, 4.328, 6.693], [-4.232, -1.292, 6.711], [-6.725, 2.994, 6.725], [-4.239, 1.308, 6.732], [-6.509, -0.005, 6.744], [-1.732, 5.636, 6.742], [-2.503, -1.417, 7.496], [-4.969, 2.888, 7.538], [-7.469, -1.467, 7.565], [-2.423, 4.327, 8.138], [-0.043, 8.564, 8.14], [-5.028, 0.044, 8.191], [-0.742, 1.537, 8.853], [-3.438, 2.906, 8.858], [-3.331, 5.904, 8.9], [-5.775, 4.134, 8.926], [-5.919, -1.458, 8.952], [-3.247, -0.088, 8.998], [-1.018, 7.208, 9.045], [-5.795, 1.538, 9.06], [-0.798, 4.167, 9.102], [-5.016, 5.635, 9.749], [-2.509, 1.512, 9.774], [-7.467, 1.392, 10.203], [-2.638, 7.089, 10.214], [-5.046, 2.941, 10.37], [-7.359, -1.607, 10.398], [-4.086, 4.475, 11.077], [-6.144, -2.741, 11.208], [-3.836, 1.748, 11.147], [-1.356, 1.866, 11.264], [-1.578, 5.97, 11.275], [-6.518, 2.6, 11.482], [-7.065, -0.094, 11.476], [-3.6, -1.009, 11.722], [-2.175, 3.768, 12.282], [-5.126, 0.814, 12.679], [-1.626, 7.589, 13.031], [-5.089, 5.356, 13.098], [-4.189, 3.21, 13.628], [-2.75, 5.691, 13.759], [-3.32, 0.116, 14.248], [-4.071, 3.293, 15.532], [-6.539, -0.971, 15.684], [-0.229, 1.172, 15.744], [-2.762, 5.494, 15.67], [-2.74, 1.183, 15.791], [-4.055, -0.935, 15.833], [-6.562, 3.341, 15.881], [-0.246, 5.488, 15.915], [-5.255, 5.49, 17.758], [-1.544, 7.651, 17.808], [-5.266, 1.205, 17.837], [-1.536, 3.306, 17.728], [-4.019, -0.986, 19.936], [-0.278, 1.197, 19.947], [-4.019, 3.347, 20.015], [-0.29, 5.488, 19.91], [-2.784, 5.494, 20.151], [-6.501, 3.34, 20.11], [-2.785, 1.19, 20.056], [-6.501, -0.979, 20.17], [-5.338, 5.517, 22.316], [-1.488, 7.682, 22.166], [-5.331, 1.144, 22.346], [-1.454, 3.313, 22.256]]}}], "notes_on_the_results": {"notes": ["in cell 1 one or more of the contact's atoms have at least four O neighbours, as in their oxide, which the mixed layer's thickness can miss; the barrier is that of this reacted interface", "at electron barriers under 0.27 eV the Fermi level is inside r²SCAN's own conduction band, whose electrons may hold the barrier up", "in its cell the two crystals have mixed, so the interface isn't abrupt: the barrier there is that of the mixed layer found, and not of the contact's own crystal and face, and the interface energy includes the heat of that reaction, as far as this thin cell and short search let it go", "the search could add or remove atoms at the chemical potentials given, as if from a reservoir, and the interface energy includes what that gained; had the two crystals been their only source, with pure elements left over, the same cells would give 0.05 J/m², or less if those elements reacted in turn"]}, "run_times": ["structure search with the learned potential PET-MAD, 2 runs (203 to 211 atoms): 1,385 to 1,447 s each on 16 vCPUs (AMD EPYC).", "r²SCAN relaxation in our DFT code (203 atoms): 574 s on 16 vCPUs (AMD EPYC).", "r²SCAN single point in our DFT code (203 atoms): 1,907 s on 16 vCPUs (Intel Xeon)."]}